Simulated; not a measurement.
{"material": "amorphous Al₈₉Ba₁₁ oxynitride with 43% N", "nominal_atomic_percent": {"Al": 40.65, "Ba": 5.02, "N": 23.36, "O": 30.96}, "how_its_cells_were_made": "The learned potential PET-MAD-S 1.6 cooled 6 melts of about 102 atoms (starting temperature 3600 to 3900 K) at 80 to 85 K/ps, with its pressure corrected to DFT's, to 45% of their starting temperature, and then to 300 K in a few ps. VASP, in r²SCAN+rVV10 without spin, then relaxed each glass's atoms and volume at 0 K. Springs kept the hot anions from pairing. So fast a quench leaves more disorder than a real glass has, and the composition may really crystallise or unmix.", "cell": "Number 6 of 6. One cell's values scatter about the glass's.", "atoms_in_the_cell": {"Al": 42, "Ba": 5, "N": 24, "O": 32}, "structure": {"method": "A learned potential's quench, last relaxed in r²SCAN+rVV10 by our DFT code.", "cubic_cell_side_angstrom": 10.928, "positions_angstrom": {"Al": [[4.32, 1.26, 0.31], [0.64, 10.8, 3.97], [7.2, 7.91, 6.6], [2.94, 9.69, 5.85], [3.35, 6.34, 2.32], [3.05, 6.08, 10.34], [1.65, 6.92, 7.5], [5.9, 1.94, 6.41], [1.47, 1.22, 6.72], [6.03, 10.15, 5.19], [5.75, 7.32, 1.04], [7.67, 3.51, 7.39], [9.05, 3.26, 10.21], [4.92, 7.0, 8.64], [3.18, 1.6, 4.94], [0.85, 4.75, 0.28], [5.5, 5.12, 6.21], [1.44, 9.88, 1.76], [6.02, 1.55, 3.34], [0.23, 5.18, 3.19], [2.43, 10.49, 8.95], [3.81, 9.05, 10.82], [5.91, 3.99, 9.33], [2.97, 4.44, 4.11], [10.66, 4.23, 6.27], [8.53, 10.25, 4.16], [3.76, 3.71, 0.89], [5.77, 4.68, 3.25], [10.51, 1.34, 8.33], [7.01, 8.77, 9.95], [9.34, 1.52, 5.99], [2.06, 7.54, 4.25], [10.48, 8.25, 2.41], [6.58, 10.27, 1.84], [4.9, 10.26, 8.43], [7.68, 10.46, 7.42], [1.61, 2.29, 2.38], [6.54, 2.46, 1.0], [5.75, 7.38, 3.78], [4.14, 9.21, 2.95], [0.82, 8.1, 10.3], [8.46, 5.51, 5.29]], "Ba": [[8.37, 5.32, 1.43], [10.46, 9.12, 6.61], [9.06, 6.34, 8.8], [9.6, 0.3, 0.77], [2.92, 3.85, 8.05]], "N": [[10.86, 2.42, 6.72], [7.74, 3.93, 9.18], [3.97, 0.11, 9.88], [3.9, 7.17, 0.67], [7.71, 2.22, 6.08], [2.19, 2.8, 4.04], [5.21, 3.0, 10.78], [2.54, 4.36, 10.66], [1.01, 8.94, 3.48], [5.18, 8.66, 9.47], [5.64, 0.93, 1.6], [5.94, 0.09, 7.03], [1.01, 0.31, 8.23], [0.84, 0.62, 2.33], [1.84, 5.87, 3.56], [0.12, 8.97, 0.79], [5.78, 8.73, 2.29], [1.85, 0.13, 5.3], [4.07, 4.61, 2.53], [7.76, 8.81, 8.24], [6.65, 5.42, 4.74], [3.84, 7.55, 3.66], [6.95, 0.03, 3.68], [5.73, 3.61, 7.38]], "O": [[5.0, 1.83, 4.78], [3.02, 2.11, 1.25], [3.12, 1.86, 6.7], [9.2, 0.44, 7.53], [3.4, 9.83, 7.52], [10.08, 1.96, 9.82], [8.0, 9.75, 5.79], [0.86, 5.41, 6.98], [8.65, 7.09, 6.03], [6.12, 8.34, 5.23], [10.22, 6.5, 2.48], [4.99, 5.5, 9.56], [4.25, 10.09, 4.6], [10.07, 4.78, 4.59], [5.93, 6.63, 7.22], [8.95, 4.62, 6.79], [9.1, 9.18, 2.97], [2.05, 8.01, 6.04], [0.43, 7.74, 8.54], [1.25, 6.48, 10.81], [9.92, 0.34, 4.71], [0.58, 3.91, 1.91], [7.35, 10.03, 0.23], [6.19, 6.2, 2.37], [3.08, 6.68, 8.52], [3.89, 4.91, 5.55], [2.25, 9.05, 9.97], [7.16, 7.23, 10.87], [3.21, 9.79, 1.53], [6.55, 3.18, 2.72], [8.24, 2.69, 0.74], [10.16, 4.62, 10.53]]}}, "density": {"method": "The volume that VASP's r²SCAN+rVV10 gave after the learned potential's quench.", "known_error": "It was 4% from the measured density (root mean square) in 45 oxide glasses and dense films.", "g_per_cm3": 3.39}, "thermal_conductivity": {"method": "Calculated by the harmonic theory of Allen and Feldman, in r²SCAN+rVV10 without spin, by our plane-wave PAW DFT code. That relaxed the cell's atoms again at its volume, to 0.003 eV/Å, and found its force constants by perturbation theory, at 500 eV and Γ. They were interpolated to 4×4×4 wavevectors, with the long-ranged forces of the Born charges. A mode's diffusivity sums its couplings to the others by the heat flux, and we gave that sum's delta function a Gaussian's standard deviation of 1.4 meV, which is four spacings of the lower half of the modes. The modes have Bose–Einstein statistics, and the structure is frozen at every temperature. Anharmonicity, the long free paths of sound waves, any electrons' heat and a film's interfaces are left out.", "known_error": "It usually reads low, and it failed its check on films. For about 55 bulk oxide glasses at room temperature, it gave a median 0.8 of the measured value, and 0.65 to 1.1 for eight in ten. About a quarter of those were measured as diffusivities, which we multiplied by our own heat capacities. For 19 oxide and nitride films the median was 0.8 too, but that range was 0.5 to 1.6, and it predicted the changes between one laboratory's films no better than assuming none. In–Zn and In–Ga–Zn oxides read 0.45 to 0.75, and no oxide of Hf or Zr could be checked. Other temperatures are nearly unchecked, and the cold values can be much lower still, as Si₃N₄'s was at 100 K.", "at_300_k_w_per_m_k": 1.08, "along_x_y_and_z_at_300_k_w_per_m_k": [1.03, 1.07, 1.15], "by_temperature_w_per_m_k": {"100 K": 0.411, "150 K": 0.658, "200 K": 0.846, "250 K": 0.983, "300 K": 1.08, "400 K": 1.21, "500 K": 1.28, "600 K": 1.33}}, "dielectric_response": {"method": "Perturbation theory in r²SCAN+rVV10 by our DFT code, on a shifted 2×2×2 mesh, with the ions' part from the harmonic modes at Γ. One soft mode can dominate that part in a cell.", "known_error": "These weren't themselves checked against measurements. In 356 oxide cells both constants were a median 2% above those of a method in VASP, whose static constant erred by about 25% against measured oxides. That one was 1.6 to 1.8 times too high for five of nine films with much La or Zr, and only 0.4 to 0.6 of the four highest measured constants, those of Nb₂O₅, SrTa₂O₆, LaLuO₃ and a bismuth borate.", "electronic_dielectric_constant": 3.44, "static_dielectric_constant": 8.83, "mean_born_charges_e": {"Al": 2.55, "Ba": 2.71, "N": -2.29, "O": -2.06}}, "run_times": ["r²SCAN+rVV10 relaxation, perturbation theory with a field and Allen–Feldman sums in our DFT code (103 atoms): 382 s on 16 vCPUs (AMD EPYC)."]}